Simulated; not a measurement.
{"formula": "ZnGa2O4", "space_group": "Fd-3m", "property": "relaxed structure and ground state", "method": {"name": "r²SCAN+D3", "program": "dft", "in_general": "The crystal is relaxed with density functional theory in a plane-wave PAW code, using r²SCAN+D3, with spin. That is r²SCAN, a meta-GGA functional, with the D3(BJ) correction for dispersion forces. DFT starts from a learned potential's guess (PET-MAD or PET-OMat) where that lies near the starting structure, and from the starting structure too where the guess goes far. A few collinear magnetic orders are tried wherever a moment survives, and the relaxation keeps the starting symmetry unless such an order lowers it. All this is at 0 K, for perfectly ordered crystals, without zero-point energy, spin–orbit coupling or a Hubbard U. D3 adds an attraction between pairs of atoms, whose strength goes by their elements and their numbers of neighbours. It is used with Becke–Johnson damping and without its three-body term. D4 has one, but its pair terms differ too, since they depend on charges and have other fitted numbers. In the binding between layers, chains or molecules, that difference outweighed the triples in about half of 38 crystals that we compared. For some elements the pairs' strength can change abruptly with the number of neighbours, which put steps of up to 75 meV per atom in the energies of their measured crystals as we scaled the cells. Such steps turned up with Cr, Mn, Fe, Co, Ni, Ge, Mo, Tc, Ru, Pd, In, Sn, W, Re, Tl and Pb, though seldom with some of them."}, "structure": {"origin_choice": 2, "cell": {"a": 8.305}, "sites": [["Zn", "8a", 0.125, 0.125, 0.125], ["Ga", "16d", 0.5, 0.5, 0.5], ["O", "32e", 0.2615, 0.2615, 0.2615]], "relaxed_in": "r²SCAN+D3", "starting_structure": "a calculated one from the Materials Project", "before_relaxation": {"space_group": "Fd-3m", "origin_choice": 2, "cell": {"a": 8.342}, "sites": [["Zn", "8a", 0.125, 0.125, 0.125], ["Ga", "16d", 0.5, 0.5, 0.5], ["O", "32e", 0.2615, 0.2615, 0.2615]]}}, "values": {"volume_Å3_per_atom": 10.23, "density_g_per_cm3": 6.23, "formation_energy_eV_per_atom": -2.045, "band_gap_eV": 3.29, "least_direct_gap_eV": 3.48, "magnetic_order": "none"}, "notes_on_the_results": {"notes": ["Relaxed ZnGa₂O₄: space group Fd-3m, 14 atoms in the primitive cell, 10.23 Å³ per atom, 6.23 g/cm³", "Neighbours: Zn has 4 O at 1.96 Å [ZnO₄ tetrahedron]. Ga has 6 O at 1.99 Å [GaO₆ octahedron, angles 84 to 96°]. O has 1 Zn at 1.96 Å and 3 Ga at 1.99 Å. The shortest Ga–Ga distance is 2.94 Å, Zn–Ga 3.44 Å and Zn–Zn 3.60 Å.", "Formation energy: −2.045 eV per atom, from hcp Zn (space group P6_3/mmc), α-Ga (space group Cmce) and O₂ molecules.", "Magnetism: no moments survive from a start with parallel spins.", "Band gap (r²SCAN+D3): 3.29 eV, indirect, from a point near k = (0.56, 0.56, 0) to Γ. The least direct gap is 3.48 eV, at Γ. Here k is in the reciprocal axes of the conventional cell."]}, "run_times": {"this_calculation": ["r²SCAN+D3 single point, 2 runs (14 atoms): 4 s (7×7×7 k-mesh) and 7 s (4×4×4 k-mesh, spin-polarised) on 4 vCPUs.", "r²SCAN+D3 relaxation (14 atoms, 4×4×4 k-mesh, 4 steps): 6 s on 4 vCPUs (AMD EPYC).", "r²SCAN+D3 single point with band energies, 2 runs (14 atoms, 4×4×4 k-mesh): 3 s (bands at 9 k-points) and 7 s (bands at 33 k-points) on 4 vCPUs.", "s-dftd3, D3 dispersion energies at several volumes (14 atoms): 1 s on 4 vCPUs (AMD EPYC).", "Together these used 1.9 vCPU-minutes."]}}